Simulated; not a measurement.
{"formula": "Cd2TeSe", "space_group": "P-4m2", "property": "Seebeck coefficient against doping and temperature", "of": {"carriers": "electrons"}, "method": {"name": "Boltzmann equation at a constant relaxation time, on HSE06's bands with spin–orbit coupling, as our own script fitted them to its levels and r²SCAN's", "program": "The DFT code and BoltzTraP2 26.3.1", "known_error": "In our tests on 16 doped crystals with gaps under 1 eV in r²SCAN, it missed 66 measured coefficients by 20 μV/K in the median, and nine in ten by under 70."}, "notes": ["BoltzTraP2 interpolated the bands from 130 k-points that symmetry leaves distinct, and misses further points near the edges by about 1 meV.", "Each mass is that of one parabolic band with as many electrons and the same conductivity or Seebeck coefficient.", "The values without an axis are for grains of all orientations side by side.", "While one sign of carrier conducts, the coefficient depends on how the relaxation time changes with energy, and not on its length. The second set of values has scattering in proportion to the density of states, which in doped crystals missed measurements by more, nearly always falling short, and sometimes had the wrong sign.", "The highest power factor is sought among the dopings of 10¹⁷ to 10²¹ per cm³ that give the coefficient the carriers' own sign, and leave the Fermi level within 0.5 eV of the gap.", "Doping only moves the Fermi level in the static crystal's bands, which is crude at 10²¹ per cm³. Phonon drag and polarons are left out, and whether the crystal can be so doped or so heated isn't calculated.", "The remaining notes are on the crystal's structure and ground state.", "Without spin–orbit coupling, a narrow gap in r²SCAN+rVV10 of a compound of Sb, Te, Hg or Tl can be too wide as well as too narrow.", "With spin–orbit coupling a gap in r²SCAN+rVV10 is usually too narrow, so it needn't be nearer the real one than the gap without."], "caution": "Some of these results are doubtful; see the notes after them.", "values": {"net_doping_per_cm3": [1e+18, 1e+19, 1e+20, 1e+21], "seebeck_coefficient_microvolt_per_K": {"300 K": [-209, -70, null, null], "600 K": [-298, -128, null, null], "900 K": [-356, -175, null, null]}, "seebeck_coefficient_with_scattering_by_density_of_states_microvolt_per_K": {"300 K": [-159, -36, null, null], "600 K": [-240, -77, null, null], "900 K": [-292, -114, null, null]}, "seebeck_coefficient_by_axis_microvolt_per_K": {"a": {"300 K": [-208, -69, null, null], "600 K": [-298, -128, null, null], "900 K": [-356, -174, null, null]}, "c": {"300 K": [-209, -70, null, null], "600 K": [-299, -129, null, null], "900 K": [-356, -175, null, null]}}, "conductivity_over_relaxation_time_1e18_per_ohm_m_s": {"300 K": [0.25, 2.2, null, null], "600 K": [0.23, 2.1, null, null], "900 K": [0.21, 1.9, null, null]}, "conductivity_over_relaxation_time_by_axis_1e18_per_ohm_m_s": {"a": {"300 K": [0.25, 2.2, null, null], "600 K": [0.23, 2.1, null, null], "900 K": [0.21, 1.9, null, null]}, "c": {"300 K": [0.26, 2.3, null, null], "600 K": [0.23, 2.1, null, null], "900 K": [0.21, 2.0, null, null]}}, "undoped_seebeck_coefficient_microvolt_per_K": {"600 K": -669, "900 K": -443}, "undoped_seebeck_coefficient_with_scattering_by_density_of_states_microvolt_per_K": {"600 K": -938, "900 K": -629}, "undoped_seebeck_coefficient_by_axis_microvolt_per_K": {"a": {"600 K": -646, "900 K": -428}, "c": {"600 K": -716, "900 K": -473}}, "undoped_conductivity_over_relaxation_time_1e18_per_ohm_m_s": {"600 K": 5.6e-05, "900 K": 0.0041}, "undoped_conductivity_over_relaxation_time_by_axis_1e18_per_ohm_m_s": {"a": {"600 K": 5.7e-05, "900 K": 0.0041}, "c": {"600 K": 5.6e-05, "900 K": 0.0041}}, "undoped_carriers_of_each_sign_per_cm3": {"600 K": 210000000000000.0, "900 K": 1.6e+16}, "fermi_level_above_the_conduction_band_bottom_eV": {"300 K": [0.02, 0.15, null, null], "600 K": [-0.04, 0.13, null, null], "900 K": [-0.12, 0.09, null, null]}, "conductivity_mass_in_electron_masses": {"300 K": [0.11, 0.13, null, null], "600 K": [0.12, 0.14, null, null], "900 K": [0.13, 0.14, null, null]}, "seebeck_mass_in_electron_masses": {"300 K": [0.1, 0.11, null, null], "600 K": [0.11, 0.11, null, null], "900 K": [0.11, 0.12, null, null]}, "highest_power_factor_over_relaxation_time_1e10_W_per_m_K2_s": {"300 K": 1.2, "600 K": 3.4, "900 K": 6.2}, "doping_at_that_power_factor_per_cm3": {"300 K": 3e+18, "600 K": 9e+18, "900 K": 2e+19}, "seebeck_coefficient_at_that_power_factor_microvolt_per_K": {"300 K": -135, "600 K": -135, "900 K": -135}, "gap_of_these_bands_eV": 1.11}, "structure": {"cell": {"a": 4.47, "c": 6.284}, "sites": [["Cd", "2g", 0, 0.5, 0.2679], ["Te", "1a", 0, 0, 0], ["Se", "1c", 0.5, 0.5, 0.5]], "relaxed_in": "r²SCAN+rVV10", "starting_structure": "a calculated one from the Materials Project"}, "ground_state": {"method": "r²SCAN+rVV10", "program": "dft", "energy_above_hull_meV_per_atom": 15, "magnetic_order": "none"}, "notes_on_the_results": {"notes": ["The bands are r²SCAN's, corrected by a fit to HSE06's own levels at 42 k-points. Near the edges the fit misses a point that is left out of it by about 1 meV, on average.", "The bands have a gap of 1.11 eV, against a gap of 0.75 eV in r²SCAN with spin–orbit coupling.", "Within 0.3 eV of their bottom, the conduction bands have minima at Γ (one valley).", "The undoped values hang on the gap, and the coefficient above all on the assumption that electrons and holes have the same relaxation time. At 600 and 900 K they hold only for a perfect crystal, since a real one's defects can outnumber so few carriers. At 600 K the coefficient can be tens of μV/K off, since the sums count no state over 18 kT from the Fermi level. At 300 K the gap is too wide for the sums to give them.", "A null Seebeck coefficient at one doping is where the Fermi level would lie over 0.5 eV beyond the gap, which wasn't calculated."]}, "run_times": {"this_property": ["r²SCAN single point, 2 runs (4 atoms): 7 s (72 k-points) and 9 s (294 k-points) on 4 vCPUs (AMD EPYC).", "r²SCAN single point with band energies, 2 runs (4 atoms, 245 k-points): 7 s (bands at 3 k-points) and 16 s (bands at 100 k-points) on 4 vCPUs (AMD EPYC).", "r²SCAN+SOC single point with band energies, 4 runs (4 atoms, 150 k-points): from 14 s (bands at 12 k-points) to 24 s (bands at 37 k-points) on 4 vCPUs (AMD EPYC), summing to 75 s.", "r²SCAN+SOC single point with band energies (4 atoms, 150 k-points, bands at 64 k-points): 11 s on 16 vCPUs (AMD EPYC).", "Gaussian-process model of a hybrid's correction to the bands, 3 runs: 1 to 2 s each on 4 vCPUs (AMD EPYC), summing to 5 s.", "HSE06+SOC single point with band energies, 2 runs (4 atoms, 75 k-points, light settings): 82 s (bands at 12 k-points) and 96 s (bands at 18 k-points) on 16 vCPUs (AMD EPYC).", "BoltzTraP2, band interpolation and Boltzmann transport (4 atoms, 8 bands, 130 irreducible k-points): 13 s on 4 vCPUs (AMD EPYC).", "BoltzTraP2, band interpolation and search for valleys (4 atoms, 8 bands, 130 irreducible k-points): 13 s on 4 vCPUs (AMD EPYC).", "Together these used 60 vCPU-minutes."]}}